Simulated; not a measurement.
{"formula": "LaY6Sc", "space_group": "P4/mmm", "property": "magnetic ground state among collinear orders", "method": {"name": "r²SCAN", "program": "dft", "known_error": "On metals with no moment on V to Ni or in an f shell in our tests, it told rightly whether a magnet has a net moment or is an antiferromagnet in 4 of 7, gave moments to 7 of 18 that have no magnetic order, and made weak magnets' moments several times too large. Its competing phases and elements may have used any of our builds. Put on one zero, their energies agreed within 0.13 meV per atom in nine of ten, but about one magnetic run in fifty ended in another state."}, "notes": ["The moments are spins alone, and a site's is that within a sphere whose radius is about 0.4 of its atom's shortest bond.", "A label such as Y2 counts that element's sites, in the structure's order.", "r²SCAN can give a metal moments that are too large, or that the real one lacks, and can choose the wrong order."], "caution": "Some of these results are doubtful; see the notes after them.", "values": {"magnetic_order": "antiferromagnetic", "kind_of_order_is_decided_in_this_method": true, "net_moment_μB_per_formula_unit": 0.0, "site_moments_μB": {"Y2": [0.53, -0.53], "Y3": [0.12, -0.12], "Sc": [0.81, -0.81]}, "list_of_orders": [{"order": "the ground state's order", "energy_meV_per_magnetic_atom": -58}, {"order": "spins opposed in all of the Sc–Sc pairs at 5.17 Å (no moment on Y)", "energy_meV_per_magnetic_atom": -52}, {"order": "spins opposed in all of the La–Y3 pairs at 3.66 Å, all of the Y3–Y3 pairs at 4.75 Å, none of the La–La pairs at 5.17 Å and none of the Y3–Y3 pairs at 5.17 Å (0.3 μB on La and no moment on Sc)", "energy_meV_per_magnetic_atom": -17.6}, {"order": "spins opposed in none of the Sc–Y3 pairs at 3.51 Å, all of the La–Y3 pairs at 3.66 Å, none of the Y3–Y3 pairs at 4.75 Å, none of the La–La pairs at 5.17 Å, none of the Y3–Y3 pairs at 5.17 Å and none of the Sc–Sc pairs at 5.17 Å (0.3 μB on La)", "energy_meV_per_magnetic_atom": 0}]}, "structure": {"cell": {"a": 5.229, "c": 9.687}, "sites": [["La", "1a", 0, 0, 0], ["Y", "1c", 0.5, 0.5, 0], ["Y", "1d", 0.5, 0.5, 0.5], ["Y", "4i", 0, 0.5, 0.2556], ["Sc", "1b", 0, 0, 0.5]], "relaxed_in": "r²SCAN", "starting_structure": "a calculated one from the Alexandria database"}, "ground_state": {"method": "r²SCAN", "program": "dft", "energy_above_hull_meV_per_atom": 66}, "notes_on_the_results": {"notes": ["By their coarse meshes of k-points, the list's energies can be several meV off.", "Spins are parallel out to 8.27 Å, and opposed in all of the Sc–Sc pairs at 9.69 Å and in all of the Y2–Y2 pairs at 9.69 Å. The spins form alternating (001) layers, 9.7 Å apart.", "This is the lowest state found from 23 collinear starts. The list's distances and energies, per magnetic atom, are from rougher runs with fewer k-points, on the structure relaxed from parallel spins. With the two compared states relaxed and with the full k-points, this state lies 78 meV per magnetic atom below the state that parallel spins led to. Some spins of a parallel start turned over by themselves, so there is no relaxed parallel state to compare with. The list leaves out further states, from +24 up. The atoms that count as magnetic here are 1/6 of the Y and all of the Sc."]}}